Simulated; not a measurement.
{"formula": "Hf2ON2", "space_group": "P1", "property": "electric field gradients and quadrupole couplings", "method": {"name": "r²SCAN", "program": "dft", "known_error": "In our tests on 74 crystals, 83 quadrupole couplings of various elements lay typically 10% from the measured ones, and within 25% four times in five, though small ones can be far off."}, "notes": ["The gradients are for atoms at rest. Vzz is the tensor's principal value of largest size. A coupling is the size of eQVzz/h, for the isotope's tabulated quadrupole moment Q (Stone, IAEA, INDC(NDS)-0833, 2021). A site's number counts its element's sites in the structure's order.", "Spin–orbit coupling is left out, which can move the gradients at and beside Hf. In our tests it moved some heavy elements' by next to nothing, and Bi's in Bi₂Se₃ by over half.", "The remaining notes are on the crystal's structure and ground state.", "The gap in r²SCAN is typically 20 to 30% too narrow, by our tests."], "caution": "Some of these results are doubtful; see the notes after them.", "structure": {"cell": {"a": 8.683, "b": 8.696, "c": 8.703, "alpha": 109.38, "beta": 109.34, "gamma": 109.37}, "sites": [["Hf", "1a", 0, 0, 0], ["Hf", "1a", 0.0035, 0.5029, 0.5039], ["Hf", "1a", 0.0386, 0.246, 0.7152], ["Hf", "1a", 0.21, 0.4502, 0.1687], ["Hf", "1a", 0.2332, 0.207, 0.4562], ["Hf", "1a", 0.2642, 0.7167, 0.9691], ["Hf", "1a", 0.2879, 0.9674, 0.7485], ["Hf", "1a", 0.475, 0.1904, 0.22], ["Hf", "1a", 0.4995, 0.4261, 0.9334], ["Hf", "1a", 0.505, 0.9328, 0.4344], ["Hf", "1a", 0.5365, 0.7575, 0.7179], ["Hf", "1a", 0.7178, 0.4742, 0.6843], ["Hf", "1a", 0.7452, 0.2197, 0.9574], ["Hf", "1a", 0.7624, 0.717, 0.4681], ["Hf", "1a", 0.7809, 0.9653, 0.2592], ["Hf", "1a", 0.9566, 0.686, 0.2146], ["O", "1a", 0.1987, 0.9378, 0.9507], ["O", "1a", 0.2172, 0.7242, 0.2087], ["O", "1a", 0.4714, 0.6713, 0.4339], ["O", "1a", 0.4772, 0.4851, 0.6981], ["O", "1a", 0.4902, 0.1814, 0.4843], ["O", "1a", 0.736, 0.9758, 0.001], ["O", "1a", 0.9803, 0.4848, 0.7438], ["O", "1a", 0.9907, 0.4447, 0.2402], ["N", "1a", 0.0108, 0.252, 0.454], ["N", "1a", 0.0243, 0.7604, 0.4989], ["N", "1a", 0.0244, 0.9423, 0.2254], ["N", "1a", 0.2388, 0.1707, 0.6915], ["N", "1a", 0.2699, 0.2654, 0.2423], ["N", "1a", 0.2894, 0.7023, 0.7342], ["N", "1a", 0.2945, 0.4906, 0.9791], ["N", "1a", 0.5153, 0.9892, 0.6949], ["N", "1a", 0.5183, 0.9548, 0.1928], ["N", "1a", 0.5222, 0.2261, 0.0124], ["N", "1a", 0.702, 0.6805, 0.1949], ["N", "1a", 0.7207, 0.4415, 0.4269], ["N", "1a", 0.7636, 0.4537, 0.9298], ["N", "1a", 0.7805, 0.9877, 0.5145], ["N", "1a", 0.7932, 0.7495, 0.7421], ["N", "1a", 0.9756, 0.2032, 0.9241]], "relaxed_in": "r²SCAN", "starting_structure": "a calculated one from the Materials Project"}, "values": {"sites": {"Hf1": {"Vzz_1e21_V_per_m2": -16.9, "asymmetry": 0.99, "isotope": "177Hf", "quadrupole_coupling_size_MHz": 1381, "highest_NQR_line_MHz": 265}, "Hf2": {"Vzz_1e21_V_per_m2": -24.8, "asymmetry": 0.57, "isotope": "177Hf", "quadrupole_coupling_size_MHz": 2021, "highest_NQR_line_MHz": 419}, "Hf3": {"Vzz_1e21_V_per_m2": 26.2, "asymmetry": 0.57, "isotope": "177Hf", "quadrupole_coupling_size_MHz": 2132, "highest_NQR_line_MHz": 441}, "Hf4": {"Vzz_1e21_V_per_m2": 17.9, "asymmetry": 0.91, "isotope": "177Hf", "quadrupole_coupling_size_MHz": 1462, "highest_NQR_line_MHz": 286}, "Hf5": {"Vzz_1e21_V_per_m2": 27.9, "asymmetry": 0.57, "isotope": "177Hf", "quadrupole_coupling_size_MHz": 2273, "highest_NQR_line_MHz": 471}, "Hf6": {"Vzz_1e21_V_per_m2": 33.3, "asymmetry": 0.09, "isotope": "177Hf", "quadrupole_coupling_size_MHz": 2712, "highest_NQR_line_MHz": 581}, "Hf7": {"Vzz_1e21_V_per_m2": 23.6, "asymmetry": 0.75, "isotope": "177Hf", "quadrupole_coupling_size_MHz": 1925, "highest_NQR_line_MHz": 388}, "Hf8": {"Vzz_1e21_V_per_m2": -11.9, "asymmetry": 0.24, "isotope": "177Hf", "quadrupole_coupling_size_MHz": 967, "highest_NQR_line_MHz": 206}, "Hf9": {"Vzz_1e21_V_per_m2": 26.1, "asymmetry": 0.69, "isotope": "177Hf", "quadrupole_coupling_size_MHz": 2131, "highest_NQR_line_MHz": 433}, "Hf10": {"Vzz_1e21_V_per_m2": -23.5, "asymmetry": 0.56, "isotope": "177Hf", "quadrupole_coupling_size_MHz": 1911, "highest_NQR_line_MHz": 396}, "Hf11": {"Vzz_1e21_V_per_m2": -29.7, "asymmetry": 0.62, "isotope": "177Hf", "quadrupole_coupling_size_MHz": 2424, "highest_NQR_line_MHz": 498}, "Hf12": {"Vzz_1e21_V_per_m2": -29.0, "asymmetry": 0.27, "isotope": "177Hf", "quadrupole_coupling_size_MHz": 2362, "highest_NQR_line_MHz": 502}, "Hf13": {"Vzz_1e21_V_per_m2": 32.0, "asymmetry": 0.45, "isotope": "177Hf", "quadrupole_coupling_size_MHz": 2608, "highest_NQR_line_MHz": 547}, "Hf14": {"Vzz_1e21_V_per_m2": 30.5, "asymmetry": 0.33, "isotope": "177Hf", "quadrupole_coupling_size_MHz": 2488, "highest_NQR_line_MHz": 527}, "Hf15": {"Vzz_1e21_V_per_m2": -15.9, "asymmetry": 0.15, "isotope": "177Hf", "quadrupole_coupling_size_MHz": 1296, "highest_NQR_line_MHz": 277}, "Hf16": {"Vzz_1e21_V_per_m2": -11.9, "asymmetry": 0.38, "isotope": "177Hf", "quadrupole_coupling_size_MHz": 973, "highest_NQR_line_MHz": 205}, "O1": {"Vzz_1e21_V_per_m2": 2.09, "asymmetry": 0.8, "isotope": "17O", "quadrupole_coupling_size_MHz": 1.29, "highest_NQR_line_MHz": 0.353}, "O2": {"Vzz_1e21_V_per_m2": 1.81, "asymmetry": 0.63, "isotope": "17O", "quadrupole_coupling_size_MHz": 1.12, "highest_NQR_line_MHz": 0.315}, "O3": {"Vzz_1e21_V_per_m2": 1.69, "asymmetry": 0.88, "isotope": "17O", "quadrupole_coupling_size_MHz": 1.05, "highest_NQR_line_MHz": 0.282}, "O4": {"Vzz_1e21_V_per_m2": 2.26, "asymmetry": 0.93, "isotope": "17O", "quadrupole_coupling_size_MHz": 1.4, "highest_NQR_line_MHz": 0.375}, "O5": {"Vzz_1e21_V_per_m2": -2.32, "asymmetry": 0.71, "isotope": "17O", "quadrupole_coupling_size_MHz": 1.43, "highest_NQR_line_MHz": 0.398}, "O6": {"Vzz_1e21_V_per_m2": -1.81, "asymmetry": 0.96, "isotope": "17O", "quadrupole_coupling_size_MHz": 1.12, "highest_NQR_line_MHz": 0.298}, "O7": {"Vzz_1e21_V_per_m2": 2.36, "asymmetry": 0.55, "isotope": "17O", "quadrupole_coupling_size_MHz": 1.46, "highest_NQR_line_MHz": 0.417}, "O8": {"Vzz_1e21_V_per_m2": -1.92, "asymmetry": 0.78, "isotope": "17O", "quadrupole_coupling_size_MHz": 1.19, "highest_NQR_line_MHz": 0.327}, "N1": {"Vzz_1e21_V_per_m2": -1.43, "asymmetry": 0.82, "Vzz_axis": "at 25° to its shortest bond (to Hf)", "isotope": "14N", "quadrupole_coupling_size_MHz": 0.709, "highest_NQR_line_MHz": 0.678}, "N2": {"Vzz_1e21_V_per_m2": 1.46, "asymmetry": 0.42, "Vzz_axis": "at 62° to its shortest bond (to Hf)", "isotope": "14N", "quadrupole_coupling_size_MHz": 0.72, "highest_NQR_line_MHz": 0.617}, "N3": {"Vzz_1e21_V_per_m2": -1.53, "asymmetry": 0.29, "Vzz_axis": "at 26° to its shortest bond (to Hf)", "isotope": "14N", "quadrupole_coupling_size_MHz": 0.757, "highest_NQR_line_MHz": 0.623}, "N4": {"Vzz_1e21_V_per_m2": 1.45, "asymmetry": 0.67, "Vzz_axis": "at 35° to its shortest bond (to Hf)", "isotope": "14N", "quadrupole_coupling_size_MHz": 0.719, "highest_NQR_line_MHz": 0.66}, "N5": {"Vzz_1e21_V_per_m2": -1.26, "asymmetry": 0.88, "Vzz_axis": "at 18° to its shortest bond (to Hf)", "isotope": "14N", "quadrupole_coupling_size_MHz": 0.624, "highest_NQR_line_MHz": 0.605}, "N6": {"Vzz_1e21_V_per_m2": -1.35, "asymmetry": 0.94, "Vzz_axis": "at 34° to its shortest bond (to Hf)", "isotope": "14N", "quadrupole_coupling_size_MHz": 0.669, "highest_NQR_line_MHz": 0.659}, "N7": {"Vzz_1e21_V_per_m2": -1.12, "asymmetry": 0.5, "Vzz_axis": "at 38° to its shortest bond (to Hf)", "isotope": "14N", "quadrupole_coupling_size_MHz": 0.556, "highest_NQR_line_MHz": 0.486}, "N8": {"Vzz_1e21_V_per_m2": 1.31, "asymmetry": 0.59, "Vzz_axis": "at 76° to its shortest bond (to Hf)", "isotope": "14N", "quadrupole_coupling_size_MHz": 0.649, "highest_NQR_line_MHz": 0.583}, "N9": {"Vzz_1e21_V_per_m2": -1.09, "asymmetry": 0.99, "isotope": "14N", "quadrupole_coupling_size_MHz": 0.54, "highest_NQR_line_MHz": 0.54}, "N10": {"Vzz_1e21_V_per_m2": 1.28, "asymmetry": 0.59, "Vzz_axis": "at 79° to its shortest bond (to Hf)", "isotope": "14N", "quadrupole_coupling_size_MHz": 0.633, "highest_NQR_line_MHz": 0.569}, "N11": {"Vzz_1e21_V_per_m2": 1.63, "asymmetry": 0.48, "Vzz_axis": "at 53° to its shortest bond (to Hf)", "isotope": "14N", "quadrupole_coupling_size_MHz": 0.806, "highest_NQR_line_MHz": 0.702}, "N12": {"Vzz_1e21_V_per_m2": 1.55, "asymmetry": 0.19, "Vzz_axis": "at 77° to its shortest bond (to Hf)", "isotope": "14N", "quadrupole_coupling_size_MHz": 0.764, "highest_NQR_line_MHz": 0.609}, "N13": {"Vzz_1e21_V_per_m2": -1.32, "asymmetry": 0.81, "Vzz_axis": "at 26° to its shortest bond (to Hf)", "isotope": "14N", "quadrupole_coupling_size_MHz": 0.654, "highest_NQR_line_MHz": 0.623}, "N14": {"Vzz_1e21_V_per_m2": 1.24, "asymmetry": 0.65, "Vzz_axis": "at 39° to its shortest bond (to Hf)", "isotope": "14N", "quadrupole_coupling_size_MHz": 0.615, "highest_NQR_line_MHz": 0.561}, "N15": {"Vzz_1e21_V_per_m2": -1.1, "asymmetry": 0.93, "Vzz_axis": "at 48° to its shortest bond (to Hf)", "isotope": "14N", "quadrupole_coupling_size_MHz": 0.544, "highest_NQR_line_MHz": 0.534}, "N16": {"Vzz_1e21_V_per_m2": -1.5, "asymmetry": 0.72, "Vzz_axis": "at 19° to its shortest bond (to Hf)", "isotope": "14N", "quadrupole_coupling_size_MHz": 0.744, "highest_NQR_line_MHz": 0.691}}}, "ground_state": {"method": "r²SCAN", "program": "dft", "energy_above_hull_meV_per_atom": 0, "magnetic_order": "none"}, "notes_on_the_results": {"notes": ["By Löwdin's projections, N11's p orbital along the axis of Vzz holds 1.41 electrons, and the two across it 1.45 each on average; N12's p orbital along the axis of Vzz holds 1.42 electrons, and the two across it 1.45 each on average; N3's p orbital along the axis of Vzz holds 1.46 electrons, and the two across it 1.43 each on average. These counts move charge from anions to cations, so they compare only between sites with like neighbours, and to about 0.03 electron. In our tests an imbalance of under 0.2 electron followed the gradient poorly.", "Where the asymmetry is near 1, Vzz's sign and axis say little."]}, "run_times": {"this_property": ["r²SCAN single point with electric field gradients (40 atoms, 96 k-points): 98 s on 16 vCPUs (Intel Xeon).", "r²SCAN single point (40 atoms, 96 k-points): 84 s on 16 vCPUs (AMD EPYC).", "Together these used 49 vCPU-minutes."]}}